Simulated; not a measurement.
{"formula": "KAgSbSe3", "space_group": "P2_1/m", "property": "orbital make-up of the electronic states", "method": {"name": "r²SCAN+rVV10, with Löwdin's projections of the states", "program": "our DFT code", "known_error": "In our tests on 61 crystals, our DFT code and VASP agreed within 0.05 eV on a centre and 1 point on a share nine times in ten, but another choice of orbitals often changes a share by 10 to 60% of itself, and typically moves a centre by 0.1 eV, or by 0.3 for an early metal's d and 0.7 for a metal's p."}, "notes": ["Our DFT code projects the states on free atoms' orbitals, made orthogonal by Löwdin's method, and our own script averages over energy, so counts and shares are approximate.", "A shell's centre is the mean energy of the middle 80% of its filled states, over all its element's atoms, and its marks are the means around their 10% and 90% points. Its count includes its share of the bonds, so a formally empty shell has one too.", "Energies are from the Fermi level, and states are counted down to −12 eV, or −17 for K 3p, Sb 5s, Sb 5p and Se 4p. A shell may have gaps between its marks, so its centre is a mean and needn't be a level. Weight in a distant band can pull a mark far out, and the centre too.", "Densities of states are of both spins, and are converged to about 5%, except beside narrow peaks and in dips. Those at the Fermi level are averaged over about 0.1 eV, so beside a steep edge they take in its tail.", "The empty d shell of K isn't projected on, though those of Ca, Sr and Ba are. So the other atoms' figures take in part of that weight, and can read up to about a fifth higher than they would beside one of those three.", "The rest of the states lies in shells that aren't named, such as most elements' outer s, or in no orbital, as between the atoms. Most metals' empty p shells aren't projected on, so their neighbours' counts and shares take in part of that weight.", "These states are calculated without spin–orbit coupling, which would split Sb 5p and Se 4p."], "values": {"filled_shells": {"K 3p": {"electrons_per_atom": 6.0, "centre_eV": -13.84, "lower_mark_eV": -14.0, "upper_mark_eV": -13.5}, "Ag 4d": {"electrons_per_atom": 9.8, "centre_eV": -3.95, "lower_mark_eV": -4.9, "upper_mark_eV": -2.0}, "Sb 5s": {"electrons_per_atom": 1.8, "centre_eV": -8.64, "lower_mark_eV": -13.3, "upper_mark_eV": -1.0}, "Sb 5p": {"electrons_per_atom": 2.4, "centre_eV": null, "lower_mark_eV": null, "upper_mark_eV": -2.5}, "Se 4p": {"electrons_per_atom": 4.7, "centre_eV": -2.42, "lower_mark_eV": -5.1, "upper_mark_eV": -0.6}}, "states_at_the_fermi_level_per_eV_per_atom": 0.58, "mean_states_per_eV_per_atom_in_ranges_from_the_fermi_level": {"−1.5 to 0 eV": 0.66, "−0.3 to 0 eV": 0.56, "0 to 0.3 eV": 0.54, "0 to 1.5 eV": 0.11}, "shares_at_the_fermi_level_percent": {"Se 4p": 74, "Sb 5s": 14, "Ag 4d": 6, "Sb 5p": 1, "the rest": 4}, "states_at_the_fermi_level_per_eV_per_atom_of_its_element": {"Ag 4d": 0.22, "Sb 5s": 0.5, "Sb 5p": 0.041, "Se 4p": 0.86}}, "structure": {"cell": {"a": 8.807, "b": 4.068, "c": 9.488, "beta": 106.02}, "sites": [["K", "2e", 0.2084, 0.25, 0.2612], ["Ag", "2e", 0.0685, 0.25, 0.595], ["Sb", "2e", 0.674, 0.25, 0.1371], ["Se", "2e", 0.1142, 0.25, 0.8884], ["Se", "2e", 0.543, 0.25, 0.8379], ["Se", "2e", 0.755, 0.25, 0.4498]], "relaxed_in": "r²SCAN+rVV10", "starting_structure": "a calculated one from the Alexandria database"}, "ground_state": {"method": "r²SCAN+rVV10", "program": "our DFT code", "energy_above_hull_meV_per_atom": 65, "magnetic_order": "none"}, "notes_on_the_results": {"notes": ["Part of Sb 5p lies far down, among the s bands, which pull its lower mark down to −12.1 eV, and can pull its centre too, which comes out at −4.71 eV, so neither is given as a value.", "Within 1.5 eV of the Fermi level the density of states, per eV and atom and averaged over about 0.1 eV, is highest (1.11) at −1.00 eV. It stays above half of that from −2.12 to −0.73 eV, which reaches beyond those 1.5 eV. Unaveraged, it is under 0.002, as in a gap or a very light band, from about +0.37 to +1.47 eV."]}, "run_times": {"this_property": ["Our DFT code, r²SCAN+rVV10 single point with density of states (12 atoms, 180 k-points, 1,024-point k-mesh for the density of states): 2.5 min on 16 vCPUs (Intel Xeon)."]}}